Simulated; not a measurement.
{"formula": "Ba3BiSb", "space_group": "P2_1/c", "property": "Bader charges", "method": {"name": "r²SCAN+rVV10, with Bader's analysis of the density", "program": "our DFT code", "known_error": "In our tests on over 100 crystals, our DFT code's and VASP's mean charges of an element differed by 0.01 e in the median, and by about 0.3 e at most, in perchlorates, where our DFT code's match a calculation with all the electrons."}, "notes": ["A Bader charge is not an oxidation state: in a salt it's usually smaller, and in an alloy it also counts how the atoms share the space.", "Our own script averages the atoms' charges, and gives any maximum of the density on a bond between two like atoms of a non-metal or metalloid to those atoms.", "The values leave out spin–orbit coupling.", "The remaining notes are on the crystal's structure and ground state.", "Without spin–orbit coupling, a narrow gap in r²SCAN+rVV10 of a compound of Sb, Te, Hg or Tl can be too wide as well as too narrow.", "With spin–orbit coupling a gap in r²SCAN+rVV10 is usually too narrow, so it needn't be nearer the real one than the gap without."], "structure": {"cell": {"a": 10.126, "b": 9.435, "c": 9.603, "beta": 100.3}, "sites": [["Ba", "4e", 0.0599, 0.011, 0.2216], ["Ba", "4e", 0.2756, 0.111, 0.5883], ["Ba", "4e", 0.3785, 0.7049, 0.4787], ["Bi", "4e", 0.4115, 0.0659, 0.2639], ["Sb", "4e", 0.065, 0.7135, 0.0196]], "relaxed_in": "r²SCAN+rVV10", "starting_structure": "a calculated one from the Alexandria database"}, "values": {"mean_charges_e": {"Ba": 1.24, "Bi": -1.86, "Sb": -1.86}, "mean_basin_volumes_Å3": {"Ba": 33.8, "Bi": 65.1, "Sb": 59.2}}, "ground_state": {"method": "r²SCAN+rVV10", "program": "our DFT code", "energy_above_hull_meV_per_atom": 36, "magnetic_order": "none"}, "run_times": {"this_property": ["Our DFT code, r²SCAN+rVV10 single point with Bader charges (20 atoms, 54 k-points): 31 s on 16 vCPUs (AMD EPYC)."]}}